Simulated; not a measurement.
{"formula": "Fe10O11", "space_group": "P-1", "property": "electric field gradients and quadrupole couplings", "method": {"name": "r²SCAN+U (U = 2.5 eV on Fe)", "program": "dft", "known_error": "In our tests on 74 crystals, none a known magnet or with a U, 83 quadrupole couplings lay typically 10% from the measured ones, but small ones can be far off, and in four salts with nearly degenerate d orbitals Fe's Mössbauer splittings were mostly 1.6 to 3 times too large."}, "notes": ["The gradients are for atoms at rest. Vzz is the tensor's principal value of largest size. A coupling is the size of eQVzz/h, for the isotope's tabulated quadrupole moment Q (Stone, IAEA, INDC(NDS)-0833, 2021). A site's number counts its element's sites in the structure's order.", "The gradients are those of the magnetic state, whose order, uneven filling of the orbitals or slight distortion can give a site a gradient or an asymmetry that the structure's symmetry forbids. Where it makes a site's atoms differ, the largest is given. An NQR line leaves out the hyperfine field of that order, which would split it.", "The remaining notes are on the crystal's structure and ground state.", "In our tests on oxides, the gap in r²SCAN with a U missed measured ones by 0.5 eV on average, and was about as often too wide as too narrow.", "r²SCAN+U can choose the wrong magnetic order, or give one to a crystal that really has none."], "caution": "Some of these results are doubtful; see the notes after them.", "structure": {"cell": {"a": 6.68, "b": 6.841, "c": 10.635, "alpha": 97.2, "beta": 103.52, "gamma": 108.25}, "sites": [["Fe", "1a", 0, 0, 0], ["Fe", "1b", 0, 0, 0.5], ["Fe", "2i", 0.082, 0.4416, 0.1353], ["Fe", "2i", 0.0914, 0.4642, 0.6416], ["Fe", "2i", 0.1675, 0.9157, 0.2763], ["Fe", "2i", 0.2627, 0.3609, 0.4033], ["Fe", "2i", 0.2736, 0.3484, 0.91], ["Fe", "2i", 0.3529, 0.8157, 0.5495], ["Fe", "2i", 0.369, 0.8248, 0.0515], ["Fe", "2i", 0.4429, 0.2581, 0.6867], ["Fe", "2i", 0.4694, 0.2695, 0.1853], ["O", "2i", 0.027, 0.7178, 0.5485], ["O", "2i", 0.0629, 0.739, 0.0756], ["O", "2i", 0.1321, 0.1843, 0.7024], ["O", "2i", 0.1514, 0.171, 0.1971], ["O", "2i", 0.2378, 0.6537, 0.3366], ["O", "2i", 0.2265, 0.608, 0.8395], ["O", "2i", 0.3184, 0.0856, 0.4675], ["O", "2i", 0.3456, 0.1189, 0.9941], ["O", "2i", 0.397, 0.5294, 0.1183], ["O", "2i", 0.428, 0.5547, 0.6224], ["O", "2i", 0.4785, 0.0094, 0.2516]], "relaxed_in": "r²SCAN+U (U = 2.5 eV on Fe)", "starting_structure": "a calculated one from the Materials Project"}, "values": {"sites": {"Fe1": {"Vzz_1e21_V_per_m2": 16.5, "asymmetry": 0.18}, "Fe2": {"Vzz_1e21_V_per_m2": 16.4, "asymmetry": 0.23}, "Fe3": {"Vzz_1e21_V_per_m2": 14.6, "asymmetry": 0.18}, "Fe4": {"Vzz_1e21_V_per_m2": 14.7, "asymmetry": 0.13}, "Fe5": {"Vzz_1e21_V_per_m2": -4.08, "asymmetry": 0.53}, "Fe6": {"Vzz_1e21_V_per_m2": 13.2, "asymmetry": 0.24}, "Fe7": {"Vzz_1e21_V_per_m2": 14.6, "asymmetry": 0.06}, "Fe8": {"Vzz_1e21_V_per_m2": 17.4, "asymmetry": 0.04}, "Fe9": {"Vzz_1e21_V_per_m2": 11.9, "asymmetry": 0.26}, "Fe10": {"Vzz_1e21_V_per_m2": 15.0, "asymmetry": 0.1}, "Fe11": {"Vzz_1e21_V_per_m2": 1.85, "asymmetry": 0.66}, "O1": {"Vzz_1e21_V_per_m2": -2.63, "asymmetry": 0.15, "Vzz_axis": "towards a neighbouring Fe", "isotope": "17O", "quadrupole_coupling_size_MHz": 1.63, "highest_NQR_line_MHz": 0.487}, "O2": {"Vzz_1e21_V_per_m2": 1.22, "asymmetry": 0.69, "Vzz_axis": "at 63° to its shortest bond (to Fe)", "isotope": "17O", "quadrupole_coupling_size_MHz": 0.756, "highest_NQR_line_MHz": 0.21}, "O3": {"Vzz_1e21_V_per_m2": -3.15, "asymmetry": 0.25, "Vzz_axis": "towards a neighbouring Fe", "isotope": "17O", "quadrupole_coupling_size_MHz": 1.95, "highest_NQR_line_MHz": 0.578}, "O4": {"Vzz_1e21_V_per_m2": -2.03, "asymmetry": 0.6, "Vzz_axis": "at 16° to its shortest bond (to Fe)", "isotope": "17O", "quadrupole_coupling_size_MHz": 1.26, "highest_NQR_line_MHz": 0.355}, "O5": {"Vzz_1e21_V_per_m2": -1.18, "asymmetry": 0.31, "Vzz_axis": "at 74° to its shortest bond (to Fe)", "isotope": "17O", "quadrupole_coupling_size_MHz": 0.732, "highest_NQR_line_MHz": 0.216}, "O6": {"Vzz_1e21_V_per_m2": -3.07, "asymmetry": 0.66, "Vzz_axis": "at 82° to its shortest bond (to Fe)", "isotope": "17O", "quadrupole_coupling_size_MHz": 1.9, "highest_NQR_line_MHz": 0.532}, "O7": {"Vzz_1e21_V_per_m2": -0.89, "asymmetry": 0.59, "Vzz_axis": "at 62° to its shortest bond (to Fe)", "isotope": "17O", "quadrupole_coupling_size_MHz": 0.549, "highest_NQR_line_MHz": 0.155}, "O8": {"Vzz_1e21_V_per_m2": -1.74, "asymmetry": 0.18, "Vzz_axis": "at 19° to its shortest bond (to Fe)", "isotope": "17O", "quadrupole_coupling_size_MHz": 1.08, "highest_NQR_line_MHz": 0.321}, "O9": {"Vzz_1e21_V_per_m2": -1.54, "asymmetry": 0.45, "Vzz_axis": "at 76° to its shortest bond (to Fe)", "isotope": "17O", "quadrupole_coupling_size_MHz": 0.955, "highest_NQR_line_MHz": 0.276}, "O10": {"Vzz_1e21_V_per_m2": -1.53, "asymmetry": 0.53, "Vzz_axis": "towards a neighbouring Fe", "isotope": "17O", "quadrupole_coupling_size_MHz": 0.948, "highest_NQR_line_MHz": 0.271}, "O11": {"Vzz_1e21_V_per_m2": 1.49, "asymmetry": 0.98, "isotope": "17O", "quadrupole_coupling_size_MHz": 0.923, "highest_NQR_line_MHz": 0.245}}}, "ground_state": {"method": "r²SCAN+U", "program": "dft", "energy_above_hull_meV_per_atom": 41, "magnetic_order": "antiferromagnetic"}, "notes_on_the_results": {"notes": ["By Löwdin's projections, O1's p orbital along the axis of Vzz holds 1.80 electrons, and the two across it 1.75 each on average; O3's p orbital along the axis of Vzz holds 1.80 electrons, and the two across it 1.73 each on average; O6's p orbital along the axis of Vzz holds 1.80 electrons, and the two across it 1.74 each on average. These counts move charge from anions to cations, so they compare only between sites with like neighbours, and to about 0.03 electron. In our tests an imbalance of under 0.2 electron followed the gradient poorly.", "Where the asymmetry is near 1, Vzz's sign and axis say little.", "The remaining notes are on the crystal's structure and ground state.", "The lowest calculated mixture of competing phases rests on the fitted energy of Fe, with which that metal's compounds are usually off by 0.1 eV for each of its atoms, and seldom by over 0.3. Alloys and other metal-rich compounds of Fe are left out in r²SCAN+U, and one of them might lower the mixture.", "The electrons with a U may settle in several states, and this is the lowest that a search found in this cell."]}, "run_times": {"this_property": ["r²SCAN+U single point with electric field gradients (84 atoms, 56 k-points, spin-polarised): 5.2 min on 32 vCPUs (AMD EPYC).", "r²SCAN+U single point (84 atoms, 56 k-points, spin-polarised): 7.0 min on 32 vCPUs (AMD EPYC).", "Together these used 6.5 vCPU-hours."]}}